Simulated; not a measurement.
{"formula": "MgTeO4", "space_group": "P2/c", "property": "point defect", "of": {"defect": "interstitial H"}, "method": {"name": "DD-RSH-CAM supercell at one k-point, with the atoms held where r²SCAN left them after a search in PBEsol, and corrected for its size", "program": "VASP 6.6.1, with our DFT code for the band gap and the permittivities, and pydefect 0.10.1 for the correction"}, "notes": ["Charges from +1 to −1 were calculated, in a supercell of 96 atoms whose images lie 10.9 Å apart. There, at one mean-value k-point, away from Γ, VASP relaxed twelve defect structures with PBEsol, and then, with r²SCAN, the best at each charge that the defect held. A relaxation stops, often at its first step in the second functional, once it is predicted to gain under 4 meV more in the first or 8 meV in the second, and that gain is counted. One that runs out of steps may have up to 50 meV left. The size correction (after Kumagai and Oba) uses a static permittivity of 8.5 to 11.0 by axis.", "VASP then ran DD-RSH-CAM on four of the defect's structures and on the perfect cell, with the atoms held. Those are the states that were stable in r²SCAN or might become so, and the hybrid hasn't tested any other charge. The valence-band top is the perfect cell's highest level, moved by r²SCAN's step from its k-point to the true top, and the gap of 5.3 eV is DD-RSH-CAM's by our DFT code. These values leave out spin–orbit coupling, which hardly changes the ground state's gap. DD-RSH-CAM's share of exact exchange falls from 100% at short range to 28% at long range, which is the inverse of the crystal's electronic permittivity, and is half way between at 0.3 Å.", "Only its likeliest places were calculated, so a lower one may have been missed. Only the nearest neighbours are listed, so longer bonds may be left out.", "In our tests on nine oxides of Zn, Cd or main-group metals, DD-RSH-CAM's gap was always wider than the measured one, by 0.7 eV on average. So this gap may be too wide, and levels may lie nearer one edge or both than is given.", "The remaining notes are on the crystal's structure and ground state.", "The gap in r²SCAN is typically 20 to 30% too narrow, by our tests."], "caution": "Some of these results are doubtful; see the notes after them.", "structure": {"cell": {"a": 4.689, "b": 5.599, "c": 5.038, "beta": 93.11}, "sites": [["Mg", "2e", 0, 0.1525, 0.25], ["Te", "2f", 0.5, 0.6662, 0.25], ["O", "4g", 0.24, 0.1229, 0.5949], ["O", "4g", 0.2818, 0.395, 0.0665]], "relaxed_in": "r²SCAN", "starting_structure": "a calculated one from the Materials Project"}, "values": {"host_band_gap_eV": 5.33, "stable_charges": [1, -1], "further_charges_may_be_stable": true, "transition_levels": [{"charges": "+1/-1", "above_valence_band_eV": 4.68, "below_conduction_band_eV": 0.65}]}, "ground_state": {"method": "r²SCAN", "program": "our DFT code", "energy_above_hull_meV_per_atom": 0, "magnetic_order": "none"}, "notes_on_the_results": {"notes": ["As the Fermi level rises through the gap, the defect's charge goes from +1 to −1. (+1/−1) lies 4.68 eV above the valence-band top and 0.65 eV below the conduction-band bottom. It takes more than one electron at once, but there the charge 0 lies 0.08 eV higher, so near that a negative U isn't shown.", "Counting from the valence-band top, the study from r²SCAN's energies, in HSE06's gap of 3.6 eV, has (+1/0) at 2.88 eV. That puts (+1/0) 0.73 eV below HSE06's conduction-band bottom. That study's energy at a charge of 0 isn't plain r²SCAN's, whose self-interaction tends to spread a carrier. The trapped electron's energy is taken from its orbital, as calculated in the same structure without that carrier. Not all of that study's levels are settled.", "At a charge of +1, it has 1 O at 1.06 Å. At a charge of −1, it has 1 O at 1.00 Å.", "At a charge of −1, DD-RSH-CAM leaves a force of 1.0 eV/Å, net of any in the perfect cell, on an atom, so that state might gain up to some tenths of an eV by relaxing. With self-interaction taken out, the study in r²SCAN traps an electron 0.73 eV from the conduction-band bottom, at a charge of 0. Methods can differ by half an eV or more on such a carrier, even on one structure.", "No starting structure put a second electron into the first one's distortion, so a state with two may lie lower than any here, which would deepen its level or add one."], "on_the_method": {"known_error": "This sort of defect wasn't checked systematically, but donors' levels deeper than 0.1 eV were 0.4 eV from measured ones on average, and anion vacancies' 0.2 eV."}}, "run_times": {"this_property": ["Our DFT code, r²SCAN DFPT permittivity and Born charges with their ground state (12 atoms, 108 k-points, further k-points of its own for the field's response): 20 s on 4 vCPUs (AMD EPYC 9R45).", "Our DFT code, RPA@r²SCAN dielectric matrix at one q-point with its ground state (12 atoms, 4 k-points, 1,185 empty bands, 150 eV screening cutoff): 18 s on 16 vCPUs (Intel Xeon).", "Our DFT code, DD-RSH-CAM single point (12 atoms, 72 k-points): 37 s on 16 vCPUs (AMD EPYC).", "Our DFT code, DD-RSH-CAM's screened stand-in single point with band energies (12 atoms, 72 k-points, bands at 1 k-point): 34 s on 16 vCPUs (Intel Xeon).", "Our DFT code, r²SCAN single point (12 atoms, 72 k-points): 8 s on 4 vCPUs (Intel Xeon Platinum 8488C).", "Our DFT code, HSE06 single point with band energies (12 atoms, 72 k-points, bands at 1 k-point): 50 s on 16 vCPUs (Intel Xeon).", "Our DFT code, r²SCAN single point with band energies (12 atoms, 160 k-points, bands at 4 k-points): 12 s on 4 vCPUs (Intel Xeon).", "Our DFT code, r²SCAN DFPT Γ-point phonons, permittivity and Born charges with their ground state (12 atoms, 108 k-points, further k-points of its own for the field's response): 76 s on 4 vCPUs (AMD EPYC).", "pydefect, finite-size charge corrections, 20 runs: 2 to 4 s each on 4 vCPUs, summing to 50 s.", "Its runs, timed or not, include those on the perfect crystal, and the semilocal search for the defect's structures."]}}